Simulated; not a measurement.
{"formula": "Li3Cu2W4O16", "space_group": "P1", "property": "magnetic ground state among collinear orders", "method": {"name": "r²SCAN", "program": "dft", "known_error": "On insulators without a U in our tests, it told rightly whether a magnet has a net moment or is an antiferromagnet in 124 of 135, missed measured ordered moments by 0.4 μB on average, and gave an order to 9 of 22 that really have none. Its competing phases and elements may have used any of our builds. Put on one zero, their energies agreed within 0.13 meV per atom in nine of ten, but about one magnetic run in fifty ended in another state."}, "notes": ["The moments are spins alone, and a site's is that within a sphere whose radius is about 0.4 of its atom's shortest bond.", "A label such as Cu1 counts that element's sites, in the structure's order.", "The values with spin–orbit coupling rest on a further run, with no atom moved and the spins started along c. All the others leave it out."], "caution": "Some of these results are doubtful; see the notes after them.", "structure": {"cell": {"a": 5.726, "b": 6.624, "c": 7.995, "alpha": 72.12, "beta": 81.02, "gamma": 72.03}, "sites": [["Li", "1a", 0, 0, 0], ["Li", "1a", 0.1355, 0.7038, 0.7391], ["Li", "1a", 0.4951, 0.4843, 0.4864], ["Cu", "1a", 0.0634, 0.8485, 0.3642], ["Cu", "1a", 0.5691, 0.3551, 0.8742], ["W", "1a", 0.0573, 0.3969, 0.1589], ["W", "1a", 0.0734, 0.3015, 0.5779], ["W", "1a", 0.5541, 0.9029, 0.6574], ["W", "1a", 0.586, 0.8042, 0.082], ["O", "1a", 0.0483, 0.1183, 0.1852], ["O", "1a", 0.1022, 0.5793, 0.5525], ["O", "1a", 0.2023, 0.9891, 0.5891], ["O", "1a", 0.2399, 0.448, 0.9502], ["O", "1a", 0.2717, 0.3465, 0.3194], ["O", "1a", 0.3525, 0.8635, 0.93], ["O", "1a", 0.4138, 0.7561, 0.2891], ["O", "1a", 0.4231, 0.2101, 0.6529], ["O", "1a", 0.5239, 0.6126, 0.6935], ["O", "1a", 0.6083, 0.0904, 0.0406], ["O", "1a", 0.7206, 0.4999, 0.0756], ["O", "1a", 0.7256, 0.9344, 0.4545], ["O", "1a", 0.789, 0.8402, 0.8072], ["O", "1a", 0.8426, 0.3637, 0.4264], ["O", "1a", 0.8941, 0.2602, 0.7889], ["O", "1a", 0.9295, 0.7181, 0.1539]], "relaxed_in": "r²SCAN", "starting_structure": "a calculated one from the Materials Project"}, "values": {"magnetic_order": "antiferromagnetic", "kind_of_order_is_decided_in_this_method": true, "net_moment_μB_per_formula_unit": 0.0, "site_moments_μB": {"Cu1": [0.69, -0.69], "O1": [0.05, -0.05], "O2": [0.06, -0.06], "O7": [0.05, -0.05], "O12": [0.05, -0.05]}, "with_spin_orbit": {"sizes_of_spin_moments_μB": {"Cu": {"from": 0.01, "to": 0.68}}}, "without_it_on_the_same_k_points": {"sizes_of_spin_moments_μB": {"Cu": {"from": 0.01, "to": 0.69}}}, "list_of_orders": [{"order": "the ground state's order (spins opposed in all of the Cu1–Cu1 pairs at 5.73 Å, none at 6.62 Å and none at 7.99 Å)", "energy_meV_per_magnetic_atom": -3.0}, {"order": "spins opposed in none of the Cu1–Cu1 pairs at 5.73 Å, all at 6.62 Å and all at 7.99 Å", "energy_meV_per_magnetic_atom": -2.6}, {"order": "spins opposed in all of the Cu1–Cu1 pairs at 5.73 Å, all at 6.62 Å and none at 7.99 Å", "energy_meV_per_magnetic_atom": -1.9}, {"order": "spins opposed in all of the Cu1–Cu1 pairs at 5.73 Å, none at 6.62 Å and all at 7.99 Å", "energy_meV_per_magnetic_atom": -1.9}, {"order": "parallel spins", "energy_meV_per_magnetic_atom": 0}]}, "ground_state": {"method": "r²SCAN", "program": "dft", "energy_above_hull_meV_per_atom": 43}, "notes_on_the_results": {"notes": ["By their coarse meshes of k-points, the list's energies can be several meV off.", "Spins are opposed in all of the Cu1–Cu1 pairs at 5.73 Å and in none at 6.62 Å. The spins form alternating (100) layers, 5.4 Å apart.", "This is the lowest state found from nine collinear starts. The list's distances and energies, per magnetic atom, are from rougher runs with fewer k-points, on the structure relaxed from parallel spins. With the full k-points, and relaxed only where that promised a gain, this state lies 3.0 meV per magnetic atom below parallel spins. Relaxing this order promised next to no gain, so its structure is the one to which the parallel start relaxed. The list leaves out further states, from −1.2 up. The atoms that count as magnetic here are half of the Cu.", "The ground state's band edges weren't searched for again with spin–orbit coupling, so its gap with that may be too wide.", "Without a U, the gap in r²SCAN of a compound with moments on an open d shell can be several times too narrow."]}}